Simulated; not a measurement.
{"formula": "BiS2", "space_group": "C2/m", "property": "Bader charges", "method": {"name": "r²SCAN+rVV10, with Bader's analysis of the density", "program": "our DFT code", "known_error": "In our tests on over 100 crystals, our DFT code's and VASP's mean charges of an element differed by 0.01 e in the median, and by about 0.3 e at most, in perchlorates, where our DFT code's match a calculation with all the electrons."}, "notes": ["Sites are numbered by element in the order of the structure's list, and are given only where an element's atoms differ by 0.05 e or more.", "A Bader charge is not an oxidation state: in a salt it's usually smaller, and in an alloy it also counts how the atoms share the space.", "Our own script averages the atoms' charges, and gives any maximum of the density on a bond between two like atoms of a non-metal or metalloid to those atoms.", "The values leave out spin–orbit coupling.", "The remaining notes are on the crystal's structure and ground state.", "A crystal with this formula and space group has been made, but this one began from another, predicted structure, and needn't have the same arrangement of atoms.", "Without spin–orbit coupling, the gap in r²SCAN+rVV10 of a compound of Pb, Bi or Po can be far wider than the real one, as it is in PbTe and Bi₂Te₃.", "With spin–orbit coupling a gap in r²SCAN+rVV10 is usually too narrow, so it needn't be nearer the real one than the gap without."], "caution": "The crystal's structure or ground state is in some doubt; see the notes after the results.", "values": {"mean_charges_e": {"Bi": 1.39, "S": -0.69}, "charges_of_unlike_sites_e": {"S1": -0.89, "S2": -0.5}, "mean_basin_volumes_Å3": {"Bi": 22.2, "S": 28.8}}, "structure": {"cell": {"a": 14.992, "b": 4.052, "c": 5.616, "beta": 110.62}, "sites": [["Bi", "4i", 0.1539, 0, 0.0991], ["S", "4i", 0.2122, 0, 0.7136], ["S", "4i", 0.4789, 0, 0.1613]], "relaxed_in": "r²SCAN+rVV10", "starting_structure": "a calculated one from the Alexandria database"}, "ground_state": {"method": "r²SCAN+rVV10", "program": "our DFT code", "energy_above_hull_meV_per_atom": 48, "magnetic_order": "none"}, "notes_on_the_results": {"notes": ["The remaining notes are on the crystal's structure and ground state.", "Another structure of this formula, one from the Materials Project in space group C2/m too but with its atoms arranged differently, lies 36 meV per atom below the crystal."]}, "run_times": {"this_property": ["Our DFT code, r²SCAN+rVV10 single point with Bader charges (6 atoms, 243 k-points): 14 s on 4 vCPUs (AMD EPYC)."]}}